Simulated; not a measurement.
{"formula": "LaPd3Sb2", "space_group": "C2/m", "property": "plasma frequency and Fermi velocity", "method": {"name": "r²SCAN", "program": "The DFT code and BoltzTraP2 26.3.1", "known_error": "In our tests on 28 metals, its plasma frequencies missed the measured ones by 13% in the median and were mostly too high, most of all in the magnets Fe and FeSn, at 1.7 and 2.6 times the measured."}, "notes": ["BoltzTraP2 interpolated the bands from 1130 irreducible k-points. The sums over the Fermi surface are at 300 K, without spin–orbit coupling. The plasma frequency is Drude's, unscreened. All electrons are taken to have one mean free path λ, which isn't calculated. Correlations that make electrons heavier are left out."], "values": {"plasma_frequency_eV": 2.63, "rms_fermi_velocity_1e5_m_per_s": 3.77, "resistivity_times_mean_free_path_1e-16_ohm_m2": 28.9, "lowest_plasma_frequency_eV": 1.91, "highest_plasma_frequency_eV": 3.3, "resistivity_times_mean_free_path_along_best_axis_1e-16_ohm_m2": 19.4, "resistivity_times_mean_free_path_along_worst_axis_1e-16_ohm_m2": 49.6}, "structure": {"cell": {"a": 17.516, "b": 4.376, "c": 10.426, "beta": 106.4}, "sites": [["La", "2a", 0, 0, 0], ["La", "4i", 0.1586, 0, 0.7067], ["Pd", "2d", 0, 0.5, 0.5], ["Pd", "4i", 0.0472, 0, 0.3439], ["Pd", "4i", 0.2154, 0, 0.3839], ["Pd", "4i", 0.3319, 0, 0.0409], ["Pd", "4i", 0.3753, 0, 0.8035], ["Sb", "4i", 0.1991, 0, 0.1187], ["Sb", "4i", 0.3585, 0, 0.5449], ["Sb", "4i", 0.4697, 0, 0.2246]], "relaxed_in": "r²SCAN", "starting_structure": "a calculated one from the Alexandria database"}, "ground_state": {"method": "r²SCAN", "program": "dft", "energy_above_hull_meV_per_atom": 0, "magnetic_order": "none"}, "notes_on_the_results": {"notes": ["The plasma frequency is 3.30 eV along b, 2.48 at 10° from a and 1.91 at 10° from the normal to the ab plane, with a root mean square of 2.63. On their own k-mesh, these sums have 0.40 states per eV and atom at the Fermi level.", "The resistivity times λ is 19.4 × 10⁻¹⁶ Ω m² along b, 31.5 at 13° from a and 49.6 at 13° from the normal to the ab plane, with a harmonic mean of 28.9."]}, "run_times": {"this_property": ["r²SCAN single point with band energies, 8 runs (18 atoms, 120 k-points): from 25 s (bands at 64 k-points) to 3.6 min (bands at 565 k-points) on 16 vCPUs, summing to 13 min.", "BoltzTraP2, band interpolation and Boltzmann transport, 4 runs (18 atoms): from 3 s (8 bands, 64 irreducible k-points) to 8 s (9 bands, 1,130 irreducible k-points) on 4 vCPUs (AMD EPYC), summing to 18 s.", "Together these used 3.4 vCPU-hours."]}}